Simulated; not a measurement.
{"formula": "Sr2Pt3Zn4Sn", "space_group": "P-4m2", "property": "electric field gradients and quadrupole couplings", "method": {"name": "r²SCAN", "program": "dft", "known_error": "In our tests on 74 crystals, 83 quadrupole couplings of various elements lay typically 10% from the measured ones, and within 25% four times in five, though small ones can be far off."}, "notes": ["Spin–orbit coupling is left out, which can move the gradients at and beside Pt and Sn. In our tests it moved some heavy elements' by next to nothing, and Bi's in Bi₂Se₃ by over half."], "caution": "Some of these results are doubtful; see the notes after them.", "structure": {"cell": {"a": 4.252, "c": 11.214}, "sites": [["Sr", "2g", 0, 0.5, 0.2602], ["Pt", "1a", 0, 0, 0], ["Pt", "2g", 0, 0.5, 0.6279], ["Zn", "1c", 0.5, 0.5, 0.5], ["Zn", "1d", 0, 0, 0.5], ["Zn", "2g", 0, 0.5, 0.8532], ["Sn", "1b", 0.5, 0.5, 0]], "relaxed_in": "r²SCAN", "starting_structure": "a calculated one from the Alexandria database"}, "values": {"sites": null}, "ground_state": {"method": "r²SCAN", "program": "dft", "energy_above_hull_meV_per_atom": 59, "magnetic_order": "none"}, "notes_on_the_results": {"notes": ["The gradients are for atoms at rest. Vzz is the tensor's principal value of largest size, in 10²¹ V/m², and η its asymmetry. A site's number counts its element's sites in the structure's order. None is given as a value, since a gradient at Pt didn't settle.", "The gradient at Pt1 didn't settle, since its Vzz of about +3.86 changes by 2.42 on a coarser mesh of k-points.", "At Pt2, Vzz = −22.6 along c (towards a neighbouring Zn) and η = 0.08.", "By Löwdin's projections, Pt2's d orbitals hold 9.34 electrons, and dxy + dx²−y² − (dxz + dyz)/2 − dz² is +0.02, with z along the axis of Vzz. These counts move charge from anions to cations, so they compare only between sites with like neighbours, and to about 0.03 electron. A positive imbalance makes Vzz more positive, but uneven p orbitals, which aren't counted, often outweigh it.", "Vzz at other sites: Sr +2.91, Zn1 +1.52, Zn2 +1.19, Zn3 −5.47, Sn −12.3.", "At another element's site that isn't called unsure, a coarser mesh of k-points may change the gradient by up to a quarter, or by 0.04 × 10²¹ V/m² where it is small."]}, "run_times": {"this_property": ["r²SCAN single point with electric field gradients, 2 runs (10 atoms, 800 eV cutoff): 58 s (968 k-points) and 76 s (1,960 k-points) on 16 vCPUs (AMD EPYC).", "r²SCAN single point (10 atoms, 432 k-points): 47 s on 4 vCPUs (AMD EPYC).", "Together these used 39 vCPU-minutes."]}}